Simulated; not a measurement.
{"formula": "TiNbO4", "space_group": "Cmmm", "property": "optical response and colour of a metal", "method": {"name": "r²SCAN+U (U = 1.4 eV on Ti)", "program": "dft", "known_error": "In our tests on 21 metals, its reflectance near 633 nm missed the measured one by 4 percentage points in the median, but by 19 to 28 in copper, TiN and AuAl₂, and in an earlier test by 38 in VN."}, "notes": ["The spectrum is that of independent particles, without local fields or spin–orbit coupling. The free electrons' damping isn't calculated, but taken as 0.1 eV. The transitions between bands are smeared by 0.1 eV, and their lifetimes, which would smooth peaks and dips, are left out.", "A reflectance is a flat surface's at normal incidence, and the colour is that of its mirror reflection in daylight. They and ε are means over polarisations. The film is free-standing and has that mean ε, and the sunlight is AM1.5G. The sphere is far smaller than the wavelength, and a value for a range is a mean over photon energy. The dip is the lowest clear local minimum from 390 to 750 nm, and its place is only rough.", "These are the figures of the magnetic order that is given, and can change much with that order. The plasma energy and colour can be far off if the moments are false.", "The lowest plasmon is taken as the first energy at which ε₁ rises through zero with an ε₂ under 2, or under 5 if that zero is sharp. The strongest peak of energy loss can lie far higher.", "The remaining notes are on the crystal's structure and ground state.", "r²SCAN+U can choose the wrong magnetic order, or give one to a crystal that really has none.", "A U can give moments to a compound with one d electron that really has none, as it does the metal SrVO₃, and VO₂, whose ions really pair."], "caution": "The crystal's structure or ground state is in some doubt; see the notes after the results.", "structure": {"cell": {"a": 6.586, "b": 6.742, "c": 3.044}, "sites": [["Ti", "2a", 0, 0, 0], ["Nb", "2c", 0.5, 0, 0.5], ["O", "4h", 0.1956, 0, 0.5], ["O", "4i", 0, 0.3031, 0]], "relaxed_in": "r²SCAN+U (U = 1.4 eV on Ti)", "starting_structure": "a calculated one from the Materials Project"}, "values": {"unscreened_plasma_energy_of_free_electrons_eV": 2.53, "least_unscreened_plasma_energy_over_polarisations_eV": 2.11, "polarisation_of_plasmon_and_onset": "along c", "lowest_plasmon_eV": 1.57, "interband_onset_eV": null, "width_of_clear_window_above_plasmon_eV": 2.22, "reflectance_percent": {"450 nm": 14, "550 nm": 9, "633 nm": 15, "650 nm": 16}, "permittivity_at_633_nm": {"ε1": 2.3, "ε2": 1.3}, "dip_in_reflectance": {"wavelength_nm": 560, "reflectance_percent": 9}, "interband_ε2": {"0.5 eV": 6.2, "0.75 eV": 4.9, "1 eV": 3.3, "1.25 eV": 3.1, "1.5 eV": 2.9, "2 eV": 1.1, "3 eV": 0.01, "5 eV": 7.8}, "colour_CIELAB": {"L*": 39, "a*": 11, "b*": -8, "C*": 14}, "sunlight_absorbed_by_an_opaque_piece_percent": 76, "daylight_through_a_10_nm_film_percent": 91, "width_of_hyperbolic_range_eV": 0.0, "absorption_of_a_small_sphere_in_water_um2_per_um3": {"400 to 700 nm": 3.9, "700 to 1350 nm": 14}, "mean_interband_ε2_from_800_to_2500_nm": 4.2}, "ground_state": {"method": "r²SCAN+U", "program": "dft", "energy_above_hull_meV_per_atom": 22, "magnetic_order": "ferromagnetic"}, "notes_on_the_results": {"notes": ["The free electrons' plasma energy is 2.53 eV (2.1 along a, 2.2 along b and 3.2 along c). The plasmon is given for light polarised along c, where the crystal conducts best. With the transitions between bands, the lowest plasmon lies at 1.57 eV, where that polarisation's ε₁ rises through zero and ε₂, with the free electrons' part, is 0.89. By axis, the lowest plasmons are: 1.06 eV along a, none under 8 eV (a zero at 0.79 eV is too damped) along b and 1.57 eV along c.", "Up to 8 eV, the mean ε₂ of the transitions between bands has local peaks of 7.8 at 0.6 eV and 7.8 at 5.0 eV. For light polarised along c, the ε₂ of the transitions between bands is already over 1 at 0.3 eV, the lowest energy that is looked at, so no onset is given. But it falls under 1 higher up. Counting only energies below 5 eV, it stays there longest from 1.51 eV, and that stretch ends at 3.79 eV. It stays under 1 from the plasmon up to 3.79 eV, which is a clear window of 2.22 eV.", "At 633 nm, by axis, ε is 4.5 + 1.1i along a, −0.27 + 2.6i along b and 2.8 + 0.30i along c. Depending on the polarisation, it reflects 14% along a, 25% along b and 6% along c, a contrast of 19 points.", "Between 0.5 and 5 eV, a small sphere of it in water absorbs with its most prominent peak at 0.92 eV, where its cross-section for each volume is 19 μm² per μm³ and ε is −2.3 + 2.4i for the polarisation that absorbs most. By 5 eV that cross-section has risen further, to 29. The sphere's plasmon needs ε₁ near −3.5 and a small ε₂.", "From 0.80 eV to 1.57 eV, ε₁ is negative for one polarisation and positive for another, and that is the widest of several such stretches. But to count as hyperbolic it has to be larger in size than ε₂ in both, and no such range is 0.05 eV wide. Within that stretch it comes nearest at 1.15 eV, where ε is 1.0 + 1.2i along a, 3.4 + 5.9i along b and −3.1 + 3.7i along c.", "The remaining notes are on the crystal's structure and ground state.", "The crystal lies 22 meV per atom above another structure of this formula, one from Alexandria in space group C2/m.", "The crystal comes out as a metal with its U, which suits insulators: a U favours moments, and an order of charges or orbitals that would open a gap can be missed."]}, "run_times": {"this_property": ["r²SCAN+U single point with independent-particle optics (6 atoms, 1,296 k-points, 33 empty bands, spin-polarised): 66 min on 4 vCPUs (AMD EPYC)."]}}